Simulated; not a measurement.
{"formula": "Cs2Pt3USe6", "space_group": "Fmmm", "property": "magnetic ground state among collinear orders", "method": {"name": "r²SCAN+rVV10", "program": "dft", "known_error": "On compounds of Ce, Yb and the actinides in our tests, it told rightly whether a magnet has a net moment or is an antiferromagnet in 29 of 41, and gave moments to 30 of 43 that have no magnetic order. Its competing phases and elements may have used any of our builds. Put on one zero, their energies agreed within 0.13 meV per atom in nine of ten, but about one magnetic run in fifty ended in another state."}, "notes": ["The moments are spins alone, and a site's is that within a sphere whose radius is about 0.4 of its atom's shortest bond.", "The values with spin–orbit coupling rest on a further run, with no atom moved and the spins started along c. All the others leave it out. A small change in an actinide's spin doesn't show that the coupling matters little.", "A partly filled 5f shell has several states in r²SCAN, and a calculation can end in one that is up to 0.1 eV per atom above the lowest, with another gap and another ranking of the magnetic orders.", "The moments on uranium are the spins alone, without the orbital moment, which opposes the spin and is usually as large or larger. The real moments on uranium, and their order, may be quite different, or they may vanish.", "r²SCAN puts the filled 5f levels of uranium too high and the empty ones too low, so the real gap may be much wider than r²SCAN's."], "caution": "Some of these results are doubtful; see the notes after them.", "structure": {"cell": {"a": 10.106, "b": 15.452, "c": 17.65}, "sites": [["Cs", "8f", 0.25, 0.25, 0.25], ["Cs", "8h", 0, 0.1857, 0], ["Pt", "8g", 0.3333, 0, 0], ["Pt", "16n", 0.1669, 0, 0.1618], ["U", "8i", 0, 0, 0.3324], ["Se", "16m", 0, 0.1086, 0.1994], ["Se", "32p", 0.191, 0.1105, 0.4004]], "relaxed_in": "r²SCAN+rVV10", "starting_structure": "a measured one from the Crystallography Open Database"}, "values": {"magnetic_order": "ferromagnetic", "kind_of_order_is_decided_in_this_method": false, "net_moment_μB_per_formula_unit": 2.0, "magnetisation_T": 0.068, "site_moments_μB": {"U": 1.91}, "with_spin_orbit": {"sizes_of_spin_moments_μB": {"U": 1.78}, "net_spin_moment_μB_per_formula_unit": 1.9}, "without_it_on_the_same_k_points": {"sizes_of_spin_moments_μB": {"U": 1.91}, "net_spin_moment_μB_per_formula_unit": 2.0}, "list_of_orders": [{"order": "spins opposed in none of the U–U pairs at 5.83 Å, all at 5.92 Å and all at 8.25 Å", "energy_meV_per_magnetic_atom": -0.6}, {"order": "spins opposed in none of the U–U pairs at 5.83 Å, all at 5.92 Å and none at 8.25 Å", "energy_meV_per_magnetic_atom": -0.6}, {"order": "spins opposed in half of the U–U pairs at 5.83 Å, all at 5.92 Å and half at 8.25 Å", "energy_meV_per_magnetic_atom": -0.1}, {"order": "parallel spins", "energy_meV_per_magnetic_atom": 0}, {"order": "spins opposed in all of the U–U pairs at 5.83 Å, all at 5.92 Å and none at 8.25 Å", "energy_meV_per_magnetic_atom": 0.2}]}, "ground_state": {"method": "r²SCAN+rVV10", "program": "dft", "energy_above_hull_meV_per_atom": 0}, "notes_on_the_results": {"notes": ["By their coarse meshes of k-points, the list's energies can be several meV off.", "The lowest orders that were compared lie within 1 meV per magnetic atom of each other, so in this method the crystal would order only below about 10 K, if at all, unless other pairs of spins couple more strongly.", "The magnetic order is undecided, since the lowest states are too close to rank with confidence. One of them has opposed spins and no net moment, and the values are for another.", "No state is clearly lower than this one, of those found from 11 collinear starts. The list's distances and energies, per U, are from rougher runs with fewer k-points, on the structure relaxed from parallel spins. With the full k-points, and relaxed only where that promised a gain, the best other state lies 0.6 meV per U lower. That is so slight that parallel spins are shown by convention. The gap depends on the order: in r²SCAN+rVV10 and on the same k-points, another state, with opposed spins and no net moment, has a gap that is 0.18 eV wider. In the rougher runs, an opposed order at +0.2 meV per U has a gap in r²SCAN+rVV10 that is 0.28 eV wider than parallel spins'. The list leaves out further states, from 0.0 up.", "The ground state's band edges weren't searched for again with spin–orbit coupling, so its gap with that may be too wide."]}}